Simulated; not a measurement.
{"fragment": "MoI2", "formula": "MoI2", "face": "tetragonal MoSi₂(110)", "about": "Part of a network of reactions for the thermal atomic layer deposition of MoSi2 on itself. The slab was cut from the crystal at rev-vdW-DF2's lattice (a = 3.215, c = 7.867 Å), and is 6.8 Å thick, with its lowest 50% of atoms held and Mo and Si outermost. In rev-vdW-DF2 its surface energy is 8% above that of the lowest face that was tried, (112), at chemical potentials midway between those of the film's equilibria with its two neighbouring solids. In rev-vdW-DF2's tests of this slab with Cl, CO and an adatom, a finer k-mesh than the energies' moved an energy of adsorption by up to 0.005 eV (0.2%), a wider cell (where the site was the same) by 0.007 eV (0.3%), and more held layers by 0.04 eV (2.1%), where the percentages are of those energies' mean size. The film is taken to be this form of the crystal, though it may grow in another, or be amorphous.", "method": "Plane-wave PAW DFT. rev-vdW-DF2 made the structures and vibrations, from starts that learned potentials proposed, and r²SCAN+rVV10, optB88-vdW and RPBE are single points on those structures. optB88-vdW is close kin to rev-vdW-DF2, so their agreement shows little, and RPBE has no dispersion, so it binds large fragments too weakly. A star marks what is adsorbed. Each fragment is alone in its cell on a clean face, where a film that grows is crowded and rough. Energies are electronic, with no zero-point energy unless they say so. The slab is Mo28Si56, with its lowest 42 atoms held, in a cell of 1.25 nm² by 22.5 Å, with a dipole correction. Its k-mesh is 2×2 shifted for structures and 3×3 for energies, which are extrapolated from a Gaussian smearing of 0.2 eV. Each energy had a search for lower electronic states. rev-vdW-DF2's also tested for a magnet, and the other methods have spin only where it found one. Free molecules and solids were relaxed in rev-vdW-DF2 too, in cells and meshes of their own, and each method has one cutoff for them and the slab. Atoms count as bonded within 1.22 times the sum of their covalent radii plus 0.1 Å, and hollows of different stacking aren't told apart. Wavenumbers are with the slab held still, so by the reduced mass the stretch of a bond to one of its atoms is too low, by up to about half where that atom is much the lighter.", "search": "The learned potential PET-MAD relaxed 112 starts, which were made by docking it at random sites. It then tried 64 changes to the lowest. Another learned potential relaxed 144 more starts. DFT relaxed 5 of the proposed structures.", "known_errors": ["Against 9 binding energies of H, O and small molecules on Ru, Rh and Ir, derived from measurements, the mean absolute error was 0.33 eV (29% of the mean size) in rev-vdW-DF2, 0.49 (43%) in r²SCAN+rVV10, 0.33 (29%) in optB88-vdW and 0.29 (25%) in RPBE. In rev-vdW-DF2, all of them were too strong. RPBE's error is mostly that of NH₃ and two alkanes, which it binds too weakly or not at all. In rev-vdW-DF2, 7 differences between them of over 0.2 eV (0.61 on average) were 25% off, and 100% had the right sign. So rev-vdW-DF2 missed our pass mark (0.2 eV and 25%, with differences under 50% off and 85% right in sign). Trends between faces are barely tested. No measured case had a halogen, a precursor or a large ligand, or was on Mo or a compound.", "In all 26 whole reactions that were checked against tabulated enthalpies (of metal halides, carbonyls and RuO₄), all four methods put the way from the gaseous precursor to the film too far uphill, by a mean 1.6 to 1.9 eV a molecule (47% to 57% of the mean size). Their spread doesn't show this error, and how it's shared among the steps is unknown.", "A random 75 early fragments were searched again, about three times as hard and from another seed. In rev-vdW-DF2 that found a state over 0.1 eV lower (3% of a mean formation energy) in 6 of them, by at most 0.8 eV. The larger ones among them had had about 50 to 65 starts on PET-MAD, where later ones have 112."], "formation_energy_eV": {"reaction": "Mo(solid) + 2 HI(g) → MoI2* + H2(g)", "rev-vdW-DF2": -2.88, "r²SCAN+rVV10": -3.05, "optB88-vdW": -3.02, "RPBE": -1.98, "range": "1.07 eV, 39% of their mean size (0.17 eV without RPBE)", "signs": "agree"}, "in_rev-vdW-DF2": {"bonded": "Mo to 2 Mo and 2 Si; I to 1 Mo (×2)", "bonds_to_the_slab_Å": {"Mo1–Si(s)": [2.35, 2.35], "Mo1–Mo(s)": [2.59, 3.24], "I2–Mo(s)": [2.87], "I3–Mo(s)": [2.98]}, "own_bonds_Å": {"Mo1–I2": 2.75, "Mo1–I3": 2.71}, "bader_charge_e": -0.54, "bader_charges_e": {"Mo1": 0.27, "I2": -0.4, "I3": -0.41}, "work_function_eV": {"clean": 4.45, "with_it": 4.62}, "d_band_centre_of_the_bonded_atoms_when_clean_eV": -0.11, "largest_move_of_a_slab_atom_Å": 0.23, "wavenumbers_cm-1": "32 37 54 73 92 122 169 203 235", "poses_and_their_eV_above_it_on_the_structures_mesh": [["Mo to 2 Mo and 2 Si; I to 1 Mo (×2)", 0.0], ["Mo to 2 Mo and 2 Si; I to 1 Mo (×2)", 0.09], ["Mo to 2 Mo and 3 Si; I to 1 Mo (×2)", 0.19], ["Mo to 1 Mo and 2 Si; I to 1 Mo and 1 Si (×2)", 0.22], ["Mo to 3 Mo and 3 Si; I to 1 Mo (×2)", 0.32]], "structure_Å": "Mo1 0.00 0.00 1.79; I2 1.94 -1.65 2.83; I3 -1.88 1.62 2.90; Si(s) -0.61 -1.44 0.05; Si(s) 1.38 0.90 0.12; Mo(s) -1.38 1.25 -0.01; Mo(s) 2.04 -1.74 -0.03"}, "run_times": ["a search for a fragment's poses with the learned potential PET-MAD (87 atoms): 215 s on 16 vCPUs (AMD EPYC).", "relaxations with a learned potential, and not DFT (87 atoms): 12 s on one shared H100.", "rev-vdW-DF2 relaxation of a slab, 6 runs (84 to 87 atoms): 23 to 267 s each on 16 vCPUs (AMD EPYC, Intel Xeon).", "rev-vdW-DF2 single point on a slab, with a search for lower electronic states, 3 runs (84 to 87 atoms): 35 to 324 s each on 16 vCPUs (AMD EPYC, Intel Xeon).", "r²SCAN+rVV10 single point on a slab, with a search for lower electronic states, 2 runs (84 to 87 atoms): 251 s each on 16 vCPUs (Intel Xeon).", "optB88-vdW single point on a slab, with a search for lower electronic states, 2 runs (84 to 87 atoms): 63 to 67 s each on 16 vCPUs (AMD EPYC, Intel Xeon).", "RPBE single point on a slab, with a search for lower electronic states, 2 runs (84 to 87 atoms): 33 to 101 s each on 16 vCPUs (AMD EPYC, Intel Xeon).", "rev-vdW-DF2 force constants of an adsorbate by finite differences in the DFT code (87 atoms): 225 s on 16 vCPUs (AMD EPYC)."]}